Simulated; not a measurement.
{"formula": "Eu2Cd2As3", "space_group": "C2/m", "property": "magnetic ordering temperature, exchange couplings and magnons", "method": {"name": "r²SCAN+U (U = 5.4 eV on Eu) linear response, with a classical Monte Carlo", "program": "The DFT code and UppASD 6.0.2"}, "notes": ["These values belong to the calculated collinear order, which may well not be the real one, and another order would have others.", "The spins are turned slightly, with all the electrons free to relax, and the energy is mapped on E = −Σ J e·e over pairs of unit vectors, so a positive J favours parallel spins.", "The model leaves out anisotropy, which can hold a collinear order against a small gain.", "The Curie–Weiss temperature is much rougher than an ordering temperature, and can have the wrong sign where couplings compete.", "A coupling's neighbours are the number of such pairs that an atom of its first site has, on average.", "An element's sites are numbered as they come in the structure.", "The remaining notes are on the crystal's structure and ground state.", "r²SCAN can make the volume of a compound of divalent Eu 5% too small."], "caution": "Some of these results are doubtful; see the notes after them.", "values": {"curie_temperature_K": null, "mean_field_temperature_K": null, "curie_weiss_temperature_K": 8.6, "model_keeps_the_order": false, "magnon_bandwidth_meV": null, "mean_spins_with_what_they_induce_μB": {"Eu1": 7.0, "Eu2": 7.0}, "chief_couplings": [{"pair": "Eu1–Eu2", "distance_Å": 3.76, "neighbours": 1, "J_meV": 2.66}, {"pair": "Eu1–Eu2", "distance_Å": 4.33, "neighbours": 1, "J_meV": 0.34}, {"pair": "Eu1–Eu2", "distance_Å": 5.85, "neighbours": 2, "J_meV": -0.29}, {"pair": "Eu1–Eu1", "distance_Å": 4.14, "neighbours": 1, "J_meV": 0.67}, {"pair": "Eu1–Eu1", "distance_Å": 4.39, "neighbours": 2, "J_meV": 0.56}, {"pair": "Eu1–Eu1", "distance_Å": 6.03, "neighbours": 2, "J_meV": -0.92}, {"pair": "Eu2–Eu2", "distance_Å": 4.45, "neighbours": 2, "J_meV": 0.45}, {"pair": "Eu2–Eu2", "distance_Å": 6.98, "neighbours": 1, "J_meV": 0.88}]}, "structure": {"cell": {"a": 16.051, "b": 4.386, "c": 12.2, "beta": 126.2}, "sites": [["Eu", "4i", 0.1041, 0, 0.4519], ["Eu", "4i", 0.23, 0, 0.8274], ["Cd", "4i", 0.0918, 0, 0.1606], ["Cd", "4i", 0.4517, 0, 0.1836], ["As", "4i", 0.1293, 0, 0.9744], ["As", "4i", 0.3378, 0, 0.6798], ["As", "4i", 0.4167, 0, 0.3791]], "relaxed_in": "r²SCAN+rVV10", "starting_structure": "a measured one from the Crystallography Open Database"}, "ground_state": {"method": "r²SCAN+rVV10", "program": "dft", "energy_above_hull_meV_per_atom": 6, "magnetic_order": "ferromagnetic", "kind_of_order_is_decided_in_this_method": false}, "notes_on_the_results": {"notes": ["Europium's couplings are weak, so they can be sensitive to the PAW data, to the U, and to the orbitals on which that acts, which here are orthogonalised pseudo-atomic ones.", "In this calculation it is an insulator, with a gap of 0.15 eV. That is judged on a k-mesh, between whose points so narrow a gap may close.", "All of one atom's couplings add up to: Eu1 +2.00, Eu2 +2.43 meV. The model fades them out between 7 and 14 Å, and each sum is of the faded ones, though the chief couplings are given whole. Couplings that aren't listed change these sums markedly.", "Cooled in UppASD, the model ends in a spiral with a period of about 10 Å, 1.7 meV per spin below this order. That gain is 60.3% of the cooled state's energy. In that state the Eu1–Eu1 pairs at 6.03 Å that are parallel in this order have a mean cosine of −0.50, and the Eu2–Eu2 pairs at 8.24 Å that are parallel in this order have a mean cosine of −0.50.", "In a classical Monte Carlo (UppASD) the cooled state orders at 9.8 K, against 22 K in mean field. Since that state isn't the collinear order that was calculated, neither of its temperatures is given as a value. Couplings from small turns may not hold so far from the calculated order, so they suggest only that turning some spins would lower it.", "The response is on a k-mesh of 300 points, with a smearing of 0.1 eV. The DFT code warned that this smearing is too wide for a gap on that mesh, so the couplings may be far from those at 0 K.", "The remaining notes are on the crystal's structure and ground state.", "The magnetic order is undecided, since the lowest states are too close to rank with confidence.", "r²SCAN puts europium's filled 4f states too high, which often closes a gap, and then makes its magnetic order unreliable. In that functional the crystal's electrons nearly fill whole bands, so the real one may well be a semiconductor.", "r²SCAN+rVV10 can choose the wrong magnetic order in a metal."]}, "run_times": {"this_property": ["r²SCAN+U single point (14 atoms, 48 k-points, spin-polarised, light settings): 16 s on 4 vCPUs (AMD EPYC).", "r²SCAN+U single point with exchange couplings (14 atoms, 300 k-points, spin-polarised): 41 min on 16 vCPUs (Intel Xeon).", "UppASD, classical Heisenberg Monte Carlo temperature scan with the model's ground state (4 spins and 288 couplings per cell, supercells of some thousands of spins): 1.9 min on 2 vCPUs (Intel Xeon).", "Together these used 11 vCPU-hours."]}}